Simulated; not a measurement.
{"formula": "Nb5Ga2Al", "space_group": "I4/mcm", "property": "orbital make-up of the electronic states", "method": {"name": "r²SCAN, with Löwdin's projections of the states", "program": "our DFT code", "known_error": "In our tests on 61 crystals, our DFT code and VASP agreed within 0.05 eV on a centre and 1 point on a share nine times in ten, but another choice of orbitals often changes a share by 10 to 60% of itself, and typically moves a centre by 0.1 eV, or by 0.3 for an early metal's d and 0.7 for a metal's p."}, "notes": ["Our DFT code projects the states on free atoms' orbitals, made orthogonal by Löwdin's method, and our own script averages over energy, so counts and shares are approximate.", "A shell's centre is the mean energy of the middle 80% of its filled states, over all its element's atoms, and its marks are the means around their 10% and 90% points. Its count includes its share of the bonds, so a formally empty shell has one too.", "Energies are from the Fermi level, and states are counted down to −17 eV. A shell may have gaps between its marks, so its centre is a mean and needn't be a level. Weight in a distant band can pull a mark far out, and the centre too.", "Densities of states are of both spins, and are converged to about 5%, except beside narrow peaks and in dips. Those at the Fermi level are averaged over about 0.1 eV, so beside a steep edge they take in its tail.", "The rest of the states lies in shells that aren't named, such as most elements' outer s, or in no orbital, as between the atoms. Most metals' empty p shells aren't projected on, so their neighbours' counts and shares take in part of that weight."], "values": {"filled_shells": {"Nb 4d": {"electrons_per_atom": 4.2, "centre_eV": -1.74, "lower_mark_eV": -4.5, "upper_mark_eV": -0.5}, "Ga 4s": {"electrons_per_atom": 1.0, "centre_eV": -6.85, "lower_mark_eV": -8.7, "upper_mark_eV": -3.1}, "Ga 4p": {"electrons_per_atom": 2.2, "centre_eV": -2.66, "lower_mark_eV": -5.9, "upper_mark_eV": -0.8}, "Al 3p": {"electrons_per_atom": 2.2, "centre_eV": -2.21, "lower_mark_eV": -4.2, "upper_mark_eV": -0.8}}, "states_at_the_fermi_level_per_eV_per_atom": 0.57, "mean_states_per_eV_per_atom_in_ranges_from_the_fermi_level": {"−1.5 to 0 eV": 1.1, "−0.3 to 0 eV": 0.52, "0 to 0.3 eV": 0.53, "0 to 1.5 eV": 0.46}, "shares_at_the_fermi_level_percent": {"Nb 4d": 82, "Ga 4p": 8, "Al 3p": 4, "Ga 4s": 1, "the rest": 5}, "states_at_the_fermi_level_per_eV_per_atom_of_its_element": {"Nb 4d": 0.75, "Ga 4s": 0.017, "Ga 4p": 0.18, "Al 3p": 0.19}}, "structure": {"cell": {"a": 6.8, "c": 11.818}, "sites": [["Nb", "4c", 0, 0, 0], ["Nb", "16l", 0.1636, 0.6636, 0.1553], ["Ga", "8h", 0.3671, 0.8671, 0], ["Al", "4a", 0, 0, 0.25]], "relaxed_in": "r²SCAN", "starting_structure": "a calculated one from the Alexandria database"}, "ground_state": {"method": "r²SCAN", "program": "our DFT code", "energy_above_hull_meV_per_atom": 46, "magnetic_order": "none"}, "notes_on_the_results": {"notes": ["Within 1.5 eV of the Fermi level the density of states, per eV and atom and averaged over about 0.1 eV, is highest (1.70) at −1.25 eV. It stays above half of that from −1.53 to −0.58 eV, which reaches beyond those 1.5 eV. Within 1.5 eV of the Fermi level it is lowest (0.23) at +0.60 eV."]}, "run_times": {"this_property": ["Our DFT code, r²SCAN single point with density of states (16 atoms, 6×6×6 k-mesh, 11×11×11 k-mesh for the density of states): 21 s on 16 vCPUs (AMD EPYC)."]}}